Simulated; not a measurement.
{"formula": "Sr2AlNbO6", "space_group": "Fm-3m", "property": "point defect", "of": {"defect": "Nb vacancy"}, "method": {"name": "r²SCAN supercell at one k-point, searched from several starting structures in PBEsol, relaxed in VASP, given its energies by single points in our DFT code, corrected for its size, and set against HSE06's band edges", "program": "VASP 6.6.1 for the supercells' structures, with our DFT code for their energies, our DFT code for the band edges and the permittivity, and pydefect 0.10.1 for the correction", "known_error": "This sort of defect wasn't checked systematically, but donors' levels deeper than 0.1 eV were 0.4 eV from measured ones on average, and anion vacancies' 0.6 eV; formation energies were 0.5 eV off for Schottky and Frenkel pairs, nearly all in halides, and a like calculation of neutral oxygen vacancies was 0.8 eV off. All those tests but the oxygen vacancies' had VASP's energies for the supercells, and not our DFT code's. The cells weren't relaxed again in our DFT code, which would usually change the energies only slightly."}, "notes": ["The remaining notes are on the crystal's structure and ground state.", "In a wide-gap oxide of Ti, V, Nb, Ta, Mo or W, the gap in r²SCAN is typically 0 to 15% below the measured edge of absorption, by our tests."], "caution": "Some of these results are doubtful; see the notes after them.", "structure": {"cell": {"a": 7.788}, "sites": [["Sr", "8c", 0.25, 0.25, 0.25], ["Al", "4a", 0, 0, 0], ["Nb", "4b", 0.5, 0.5, 0.5], ["O", "24e", 0.2455, 0, 0]], "relaxed_in": "r²SCAN", "starting_structure": "a calculated one from the Materials Cloud three-dimensional crystals database, as copied in the data set Massive Atomic Diversity"}, "values": {"host_band_gap_eV": 4.51, "stable_charges": null, "transition_levels": [{"charges": "+3/+1", "above_valence_band_eV": null, "below_conduction_band_eV": null}, {"charges": "+1/0", "above_valence_band_eV": null, "below_conduction_band_eV": null}, {"charges": "0/-1", "above_valence_band_eV": 1.5, "below_conduction_band_eV": 3.01}, {"charges": "-1/-5", "above_valence_band_eV": 1.77, "below_conduction_band_eV": 2.75}], "formation_energy_with_fermi_level_at_valence_band_top_eV": {"+3": 2.71, "+2": 4.1, "+1": null, "0": 6.66, "-1": 8.16, "-2": 9.96, "-3": 11.94, "-4": null, "-5": null}, "formation_energy_with_fermi_level_in_mid_gap_eV": null, "growth_for_these_energies": {"favours_the_defect": "most", "chemical_potentials_from_elements_at_0_K_eV": {"Nb": -9.56}, "in_equilibrium_with": ["O₂ gas at 1000 K and 1 bar", "solid SrO from the Materials Project", "solid Sr₁₀Al₆O₁₉ from the Materials Project"]}, "opposite_growth": {"chemical_potentials_from_elements_at_0_K_eV": {"Nb": 0.0}, "in_equilibrium_with": ["elemental Nb"], "adds_to_formation_energy_eV": 9.55}, "unpaired_electrons": {"+3": 0, "+1": 0, "0": 1, "-1": 0, "-5": null}}, "ground_state": {"method": "r²SCAN", "program": "our DFT code", "energy_above_hull_meV_per_atom": 0, "magnetic_order": "none"}, "notes_on_the_results": {"notes": ["Charges from +3 to −5 were calculated, in a supercell of 60 atoms whose images lie 9.5 Å apart. There, at one mean-value k-point, away from Γ, VASP relaxed 58 defect structures with PBEsol, and then, with r²SCAN, the best at each charge that the defect held. A relaxation stops, often at its first step in the second functional, once it is predicted to gain under 4 meV more in the first or 8 meV in the second, and that gain is counted. One that runs out of steps may have up to 50 meV left. The size correction (after Kumagai and Oba) uses a static permittivity of 26.", "Aligned by the mean electrostatic potential, HSE06's valence-band top lies 0.76 eV below r²SCAN's, and its conduction-band bottom 0.31 eV above r²SCAN's, whose gap is 3.44 eV with the supercell's settings. Unless it is said below, a deep level stays put while those edges move, so its depth changes by that edge's shift.", "The formation energies and levels are from single points in our DFT code with r²SCAN, at the same k-point, on the structures that VASP relaxed: the perfect cell's and the defect's at charges of +3, +2, +1, 0, −1, −2, −3, −4 and −5. The elements' energies are our DFT code's too, as the chemical potentials are. The structures, the spins, the orbitals that decide which states count and the relaxation that follows a capture are VASP's. So are r²SCAN's own gap and band edges above.", "The level (−1/−5) takes more than one electron at once, but a charge between may be stable, so a negative U isn't shown.", "At a charge of −5, its 6 nearest O (at first 1.98 Å away) move about 0.15 Å outwards. At a charge of −1, one O atom nearby moves 1.6 Å, and then has 2 O at 1.48 Å. At a charge of 0, with one unpaired electron and 70% of the atoms' spin on four O, one O atom nearby moves 1.6 Å, and then has 2 O at 1.42 Å. At a charge of +3, one O atom nearby moves 1.8 Å, and then has 2 O at 1.47 Å, while one other O atom moves 1.8 Å, and 6 atoms have between them formed 4 O–O bonds of 1.47 Å.", "At a charge of +1 it or the atoms near it can rearrange, but the best such structure that was found misses being stable by 0.12 eV where it comes nearest: one O atom nearby moves 1.9 Å, into the empty site, and then has 2 O at 1.38 to 1.57 Å, while one other O atom moves 1.4 Å, and 4 atoms have between them formed 3 O–O bonds of 1.38 to 1.57 Å.", "At a charge of −1 the defect can capture an electron from the conduction-band bottom, which frees 2.71 eV. Its luminescence isn't settled, since with the atoms held the charge of −2 didn't stay on the defect, so these numbers are only for information. The atoms then rearrange, by 12.6 amu^½ Å in mass-weighted distance, and give 2.80 eV to phonons, which is more than that, so it gives off no light. Of that relaxation, 0.19 eV is the correction for the cell's size, mostly for the ions' polarisation beyond it. The motion and its forces are only those within the cell. An atom moves by 1.5 Å or more, so that distance is too long if a like site lies nearer. By the forces that set off that motion, the phonons' mean energy is 26 meV, and so the Huang–Rhys factor is 109. The two states' parabolas cross 0.00 eV up, which is the classical barrier to capture without light. Any error in HSE06's gap passes into these energies. This capture is at the level (−1/−2), 1.80 eV above the valence-band top and 2.71 eV below the conduction-band bottom. That isn't among the levels above, since the state at a charge of −2 misses being stable by 0.03 eV where it comes nearest. In that state, with one unpaired electron and 88% of the atoms' spin on two O, its 6 nearest O (at first 1.98 Å away) move by up to 0.2 Å outwards and 0.4 Å inwards, and two O have formed a bond of 1.35 Å.", "At a charge of −3 or above, the vacancy's holes can bond the anions around it in many ways. So further starting structures brought those anions together, or moved one towards the empty site. The most promising new structures, if any, were also relaxed in r²SCAN, and count where it finds them clearly lower. A still lower one isn't ruled out. At a charge of −5 the correction for the cell's size is 3.7 eV. It takes the charge as a point, and hasn't been tested here at so high a charge, so what rests on that state is less sure than usual. Not every starting structure settled in the search for a distortion that traps a hole at a charge of −5, so a lower state at a charge of −4 may have been missed.", "Where this defect's charge is +3 or +2, an atom has left its site, or a carrier lies some way off, so the defect has no clear centre. The size correction's point charge is then put at whichever of several places, among the defect's parts, makes the correction largest. One point charge describes so extended a defect only roughly, so those energies and their levels are less sure.", "These further numbers aren't settled. At a charge of −4 the search for a trapped hole found one that is bound, but without the hole that structure relaxes in PBEsol to 0.25 eV below the counted one at −5.", "The closed shell at a charge of +1 came out unstable beside a stable open one, from whose structure it wasn't started. So a lower form or spin of it may have been missed, and its energy and levels aren't settled. With the Fermi level at the conduction-band bottom, Al on Nb's site and a distant vacancy of Al together may cost less, so there this vacancy may turn into such a pair.", "These numbers aren't settled, and are only for information. The charges that came out stable are +3, 0, −1 and −5. With the Fermi level at the valence-band top, the formation energy came out at 5.46 eV at a charge of +1. Counted from the valence-band top, the runs put the level (+3/0) at 1.32 eV.", "O₂ is taken as no richer than at 1000 K and 1 bar, and all else is at 0 K. With the Fermi level near enough to the conduction-band bottom its energy is below zero, so it would form until it had pushed the Fermi level back.", "The size correction reaches 3.7 eV, so the energy at a charge of −3, −4 and −5 is less sure. Only the nearest neighbours are listed, so longer bonds may be left out. In such a compound of Nb, HSE06's gap may be too wide as well as too narrow, and the levels' depths err with it. The edges' error also passes into the formation energies of charged states, and of those with a shallow or localised carrier.", "Separate calculations, on this crystal or similar ones, suggest that, at a charge of −4 or −5, the vacancy may have a lower structure than this search found, in which an atom of another element has left its own site for the empty one. So the values that this is estimated to change most aren't given, and others may be off by some tenths of an eV. The other values and notes are for the structures that were found, which may persist behind a barrier that wasn't calculated."]}, "run_times": {"this_property": ["Our DFT code, r²SCAN single point (10 atoms, 4×4×4 k-mesh): 4 s on 4 vCPUs (Intel Xeon 6975P-C).", "Our DFT code, HSE06 single point (10 atoms, 4×4×4 k-mesh): 8 s on 16 vCPUs (Intel Xeon).", "Our DFT code, r²SCAN single point with band energies (10 atoms, 6×6×6 k-mesh, bands at 4 k-points): 6 s on 4 vCPUs (Intel Xeon 6975P-C).", "Our DFT code, r²SCAN DFPT Γ-point phonons, permittivity and Born charges with their ground state (10 atoms, 4×4×4 k-mesh, further k-points of its own for the field's response): 24 s on 4 vCPUs (AMD EPYC).", "pydefect, finite-size charge corrections, 78 runs: 1 to 3 s each on 4 vCPUs, summing to 3.0 min.", "Our DFT code, r²SCAN single point, 10 runs (1 k-point): from 11 s (60 atoms) to 89 s (59 atoms, spin-polarised, charged cell) on 4 vCPUs (Intel Xeon), summing to 8.2 min.", "Its runs, timed or not, include those on the perfect crystal, and any on an element, but not those behind its hull of competing phases."]}}